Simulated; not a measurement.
{"formula": "Na2H4Te2O7", "space_group": "P-1", "property": "refractive index and optical absorption", "method": {"name": "r²SCAN by independent particles, moved to HSE06's gap, without excitons, local fields, phonons or spin–orbit coupling", "program": "dft", "known_error": "In our tests on 54 crystals with direct gaps over 1.2 eV, it missed the refractive index measured below the gap by 3% on average, while Abbe numbers were about a quarter too high, and absorption near the edge was often only half the measured."}, "notes": ["Local fields, which are strong in a molecule or a molecular ion, would lower the index most along its bonds, and can halve the birefringence. If p, d or f levels of Te form a band edge, spin–orbit coupling mixes them, which can brighten a weak or forbidden transition, though not one that parity forbids, and can shrink the spread between polarisations.", "Coordinates of k are in the reciprocal axes of the conventional cell.", "The remaining notes are on the crystal's structure and ground state.", "The gap in r²SCAN is typically 20 to 30% too narrow, by our tests."], "structure": {"cell": {"a": 5.6, "b": 6.142, "c": 11.624, "alpha": 93.19, "beta": 92.28, "gamma": 102.51}, "sites": [["Na", "2i", 0.1022, 0.2777, 0.0498], ["Na", "2i", 0.395, 0.7184, 0.4332], ["H", "2i", 0.0896, 0.3932, 0.8089], ["H", "2i", 0.226, 0.4679, 0.6392], ["H", "2i", 0.3025, 0.5856, 0.8629], ["H", "2i", 0.4483, 0.6578, 0.687], ["Te", "2i", 0.0455, 0.9884, 0.637], ["Te", "2i", 0.4552, 0.9343, 0.1375], ["O", "2i", 0.0338, 0.7405, 0.3232], ["O", "2i", 0.1497, 0.484, 0.8814], ["O", "2i", 0.2293, 0.0513, 0.5025], ["O", "2i", 0.2656, 0.9977, 0.9489], ["O", "2i", 0.3686, 0.5762, 0.6153], ["O", "2i", 0.3804, 0.1053, 0.7181], ["O", "2i", 0.4176, 0.2218, 0.1773]], "relaxed_in": "r²SCAN", "starting_structure": "a measured one from the Crystallography Open Database"}, "values": {"refractive_index_at_long_wavelengths": 1.75, "electronic_permittivity": 3.06, "refractive_index_at_589_nm": 1.79, "refractive_index_at_589_nm_by_polarisation": {"at 33° from b": 1.69, "at 31° from a": 1.78, "at 26° from c": 1.88}, "birefringence_at_long_wavelengths": 0.163, "birefringence_at_589_nm": 0.185, "abbe_number": 29, "onset_of_direct_absorption_at_1_per_μm_eV": 5.11, "onset_above_band_gap_eV": 0.09, "onset_of_direct_absorption_at_10_per_μm_eV": 5.26, "direct_absorption_at_589_nm_per_μm": 0, "efficiency_of_an_ideal_solar_cell_0.5_μm_thick_by_direct_absorption_percent": 0.0}, "ground_state": {"method": "r²SCAN", "program": "dft", "energy_above_hull_meV_per_atom": 0, "magnetic_order": "none"}, "notes_on_the_results": {"notes": ["Every transition is moved up by 0.85 eV, which makes the least direct gap 5.09 eV, as in HSE06. The band gap in HSE06 is 5.02 eV, and without phonons nothing is absorbed between the two.", "The transition across r²SCAN's least direct gap, at a point near k = (−0.19, 0.46, 0.16), is weak: its Kane energy 2|p|²/m is 0.02 eV, as a mean over polarisations. The first transition at that point whose mean Kane energy is 1 eV or more lies 0.20 eV higher.", "Some polarisation reaches 1 per μm at 5.09 eV, and at 5.36 eV all of them do, a spread of 0.27 eV. The first polarisation lies at 45° from c and the last at 51° from b, 88° apart.", "Up to 12 eV, the mean ε₂, smoothed, has peaks of 3.6 at 7.1 eV and 2.3 at 11.1 eV.", "The onsets share the error of HSE06's gap. In our tests on crystals other than halides to which it gave 4 to 6 eV, HSE06 missed 14 measured band gaps by 0.4 eV on average, nearly always too narrow, and 28 edges of absorption by as much, either way."]}, "run_times": {"this_property": ["HSE06 single point with band energies (30 atoms, 18 k-points, bands at 10 k-points): 55 s on 16 vCPUs (AMD EPYC).", "r²SCAN single point with independent-particle optics, 2 runs (30 atoms, 50 k-points): 16 s (1 k-point for the optics, 51 empty bands) and 4.4 min (86 empty bands) on 16 vCPUs (AMD EPYC).", "Together these used 90 vCPU-minutes."]}}